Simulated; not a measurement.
{"formula": "Sc4Sb3Se", "space_group": "Cmmm", "property": "electron–phonon coupling and superconductivity", "method": {"name": "Harmonic phonons and their coupling to the electrons by linear response in PBEsol, with spin–orbit coupling, and then the isotropic Eliashberg equations, with an assumed μ* of 0.13, the conventional value (arXiv:cond-mat/9604124), which we take at the phonons' root mean square energy", "program": "dft", "known_error": "In our tests on 11 heavy superconductors it gave 0.4 to 3.4 times the measured transition temperatures, and typically 0.8 times."}, "notes": ["The mesh of phonons stands for a supercell 11 Å wide. The electrons' smearing of 0.4 eV, with which the phonons were calculated, can hide a weak charge-density wave. For the sums over the Fermi surface, the phonons and their coupling were interpolated onto a much denser mesh.", "A transition temperature of zero means that none was found down to 0.1 K.", "It's in PBEsol since we don't run r²SCAN's linear response with spin–orbit coupling."], "caution": "Some of these results are doubtful; see the notes after them.", "values": {"electron_phonon_coupling_lambda": 0.21, "lambda_by_the_element_that_moves": {"Sc": 0.12, "Sb": 0.07, "Se": 0.02}, "three_lowest_branches_share_of_lambda_percent": 13, "most_strongly_coupled_share_of_the_zone_that_gives_half_of_lambda_percent": 40, "superconducting_temperature_K": 0.0, "superconducting_temperature_at_other_mu_star_K": {"0.10": 0, "0.16": 0}, "superconducting_temperature_anisotropic_K": 0.0, "sommerfeld_coefficient_with_phonon_enhancement_mJ_per_K2_per_mol_of_formula_units": 7.1, "states_of_both_spins_at_fermi_level_per_eV_per_atom": 0.31, "plasma_energy_eV": 3.6, "root_mean_square_fermi_speed_1e6_m_per_s": 0.61, "coupling_weighted_logarithmic_mean_phonon_energy_meV": 18, "coupling_weighted_root_mean_square_phonon_energy_meV": 21, "lambda_times_mean_square_phonon_energy_meV2": 92, "phonon_energy_below_which_half_of_lambda_lies_meV": 21, "highest_phonon_energy_meV": 31}, "structure": {"cell": {"a": 8.191, "b": 11.557, "c": 4.09}, "sites": [["Sc", "4g", 0.2444, 0, 0], ["Sc", "4j", 0, 0.2464, 0.5], ["Sb", "2c", 0.5, 0, 0.5], ["Sb", "4e", 0.25, 0.25, 0], ["Se", "2d", 0, 0, 0.5]], "relaxed_in": "r²SCAN", "starting_structure": "a calculated one from the Alexandria database"}, "ground_state": {"method": "r²SCAN", "program": "dft", "energy_above_hull_meV_per_atom": 15, "magnetic_order": "none"}, "notes_on_the_results": {"notes": ["The values aren't for the structure given, but for the one to which it relaxes again in PBEsol without spin–orbit coupling, where its volume is 3.9% smaller.", "With an eighth of the points on the mesh for the Fermi surface, λ comes out within 1%. The full mesh's density of states is within 3% of the converged one. The phonons' own mesh wasn't refined. The phonons were calculated directly at none of the wavevectors that would double the primitive cell, so an instability there could be missed."]}, "run_times": {"this_property": ["PBEsol single point, 2 runs (8 atoms): 5 s (54 k-points) and 7 s (432 k-points) on 4 vCPUs.", "PBEsol relaxation (8 atoms, 224 k-points, 5 steps): 19 s on 4 vCPUs (Intel Xeon 6975P-C).", "PBEsol+SOC DFPT electron–phonon coupling with its ground state, Boltzmann resistivity and Eliashberg equations (8 atoms, 243 k-points, 9-point q-mesh, 4,608-point fine k- and q-mesh): 54 min on 60 vCPUs (Intel Xeon).", "Together these used 54 vCPU-hours."]}}